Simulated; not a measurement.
{"formula": "Rb5F6", "space_group": "C2/m", "property": "orbital make-up of the electronic states", "method": {"name": "r²SCAN, with Löwdin's projections of the states", "program": "our DFT code", "known_error": "In our tests on 61 crystals, our DFT code and VASP agreed within 0.05 eV on a centre and 1 point on a share nine times in ten, but another choice of orbitals often changes a share by 10 to 60% of itself, and typically moves a centre by 0.1 eV, or by 0.3 for an early metal's d and 0.7 for a metal's p."}, "notes": ["Our DFT code projects the states on free atoms' orbitals, made orthogonal by Löwdin's method, and our own script averages over energy, so counts and shares are approximate.", "A shell's centre is the mean energy of the middle 80% of its filled states, over all its element's atoms, and its marks are the means around their 10% and 90% points. Its count includes its share of the bonds, so a formally empty shell has one too.", "What a shell has below the lowest energy that is counted, as in the 2s bands of N, O and F, is left out, so its count can be short.", "Energies are from the Fermi level, and states are counted down to −12 eV, or −17 for Rb 4p. A shell may have gaps between its marks, so its centre is a mean and needn't be a level. Weight in a distant band can pull a mark far out, and the centre too.", "Densities of states are of both spins, and are converged to about 5%, except beside narrow peaks and in dips. Those at the Fermi level are averaged over about 0.1 eV, so beside a steep edge they take in its tail.", "The empty d shell of Rb isn't projected on, though those of Ca, Sr and Ba are. So the other atoms' figures take in part of that weight, and can read up to about a fifth higher than they would beside one of those three.", "The rest of the states lies in shells that aren't named, such as most elements' outer s, or in no orbital, as between the atoms. Most metals' empty p shells aren't projected on, so their neighbours' counts and shares take in part of that weight.", "These states are calculated without spin–orbit coupling, which would split Rb 4p.", "The remaining notes are on the crystal's structure and ground state.", "r²SCAN can give a metal moments that are too large, or that the real one lacks, and can choose the wrong order."], "caution": "The crystal's structure or ground state is in some doubt; see the notes after the results.", "values": {"filled_shells": {"Rb 4p": {"electrons_per_atom": 6.0, "centre_eV": -7.19, "lower_mark_eV": -7.5, "upper_mark_eV": -7.0}, "F 2p": {"electrons_per_atom": 5.7, "centre_eV": -0.54, "lower_mark_eV": -1.0, "upper_mark_eV": -0.2}}, "states_at_the_fermi_level_per_eV_per_atom": 1.12, "mean_states_per_eV_per_atom_in_ranges_from_the_fermi_level": {"−1.5 to 0 eV": 2.12, "−0.3 to 0 eV": 1.87, "0 to 0.3 eV": 0.31, "0 to 1.5 eV": 0.062}, "shares_at_the_fermi_level_percent": {"F 2p": 96, "the rest": 4}, "states_at_the_fermi_level_per_eV_per_atom_of_its_element": {"F 2p": 1.97}}, "structure": {"cell": {"a": 6.932, "b": 12.175, "c": 6.753, "beta": 107.32}, "sites": [["Rb", "2a", 0, 0, 0], ["Rb", "4g", 0, 0.3472, 0], ["Rb", "4h", 0, 0.1701, 0.5], ["F", "4i", 0.2269, 0, 0.7514], ["F", "8j", 0.2279, 0.1803, 0.2276]], "relaxed_in": "r²SCAN", "starting_structure": "a calculated one from the Alexandria database"}, "ground_state": {"method": "r²SCAN", "program": "our DFT code", "energy_above_hull_meV_per_atom": 87, "magnetic_order": "ferromagnetic", "kind_of_order_is_decided_in_this_method": false}, "notes_on_the_results": {"notes": ["Within 1.5 eV of the Fermi level the density of states, per eV and atom and averaged over about 0.1 eV, is highest (5.23) at −0.40 eV. It stays above half of that from −0.83 to −0.23 eV. Within 1.5 eV of the Fermi level it is lowest (0.000) at the upper end of that range.", "The remaining notes are on the crystal's structure and ground state.", "The magnetic order is undecided, since the lowest states are too close to rank with confidence.", "The crystal's carriers and moments are those of holes in its anions' p bands. A functional without exact exchange spreads such holes too far, and so can a hybrid on the same symmetric structure. A real crystal would probably trap them, on single anions or in bonds between two, and not be a magnetic metal."]}, "run_times": {"this_property": ["Our DFT code, r²SCAN single point with density of states (11 atoms, 6×6×6 k-mesh, 1,440-point k-mesh for the density of states, spin-polarised): 2.3 min on 16 vCPUs (Intel Xeon)."]}}